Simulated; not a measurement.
{"formula": "Rb3BiO3", "space_group": "P2_13", "property": "spin–orbit splittings at the band edges", "method": {"name": "r²SCAN with spin–orbit coupling", "program": "dft", "known_error": "In our tests on 11 semiconductors with no atom heavier than tellurium, r²SCAN's split-off energies were typically 5% under the measured ones (in Carrier and Wei, arXiv:cond-mat/0403409), while its gaps are usually too narrow, and its spin splittings have had only one test against measurement (Sakano et al., arXiv:1205.3005)."}, "notes": ["The bands, and so the gap, were made self-consistent with spin–orbit coupling, with no atom moved.", "Coordinates of k are in the reciprocal axes of the conventional cell."], "caution": "The crystal's structure or ground state is in some doubt; see the notes after the results.", "structure": {"cell": {"a": 8.784}, "sites": [["Rb", "4a", 0.0238, 0.0238, 0.0238], ["Rb", "4a", 0.2856, 0.2856, 0.2856], ["Rb", "4a", 0.7906, 0.7906, 0.7906], ["Bi", "4a", 0.5161, 0.5161, 0.5161], ["O", "12b", 0.0042, 0.214, 0.4405]], "relaxed_in": "r²SCAN", "starting_structure": "a calculated one from the Materials Project"}, "values": {"r²SCAN_gap_without_the_coupling_eV": 3.62, "r²SCAN_gap_with_the_coupling_eV": 3.53, "valence_top_at": "near k = (0.33, 0.33, 0.33)", "conduction_bottom_at": "near k = (0.46, 0.46, 0.46)", "valence_spin_splitting_meV": 3, "conduction_spin_splitting_meV": 3, "conduction_spin_splitting_coefficient_α_eV_Å": "under 0.05"}, "ground_state": {"method": "r²SCAN", "program": "dft", "energy_above_hull_meV_per_atom": 0, "magnetic_order": "none"}, "notes_on_the_results": {"notes": ["Without the coupling, neither edge is a threefold level that lies clear of the other bands, so no split-off energy is given.", "Spins at the valence edge: the band's two branches lie 2.9 meV apart. The edge is a valley away from the k-points at which time reversal makes them meet, so it has no linear coefficient.", "Spins at the conduction edge: the band's two branches lie 2.9 meV apart. The edge lies 0.052 Å⁻¹ from R, where time reversal makes them meet, and 1.1 meV lower than the band there. Near R they have no splitting that is linear in k, or one with a coefficient under 0.05 eV Å.", "The remaining notes are on the crystal's structure and ground state.", "Learned potentials relaxed some other structures of this formula and put them higher, and DFT didn't calculate them, so one may still be lower.", "Without spin–orbit coupling, a wide gap in r²SCAN of an oxide of Bi is typically within about 10% of the measured edge of absorption."]}, "run_times": {"this_property": ["r²SCAN+SOC single point with band energies (28 atoms, 3×3×3 k-mesh, with a search for the band edges over many further k-points): 2.1 min on 16 vCPUs (AMD EPYC)."]}}